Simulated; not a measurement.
{"formula": "Tl2SrPuS4", "space_group": "P2/m", "property": "effective masses", "method": {"name": "r²SCAN+rVV10 without spin–orbit coupling or phonons, as the bare bands' conductivity masses, averaged over each edge's carriers at 300 K", "program": "The DFT code and BoltzTraP2 26.3.1", "known_error": "We have no test on magnets or on bands as narrow as its electrons', whose masses depend strongly on the functional, and whose real carriers often hop as small polarons."}, "notes": ["A carrier's mass is the harmonic mean over directions.", "The distance to the next band is the least at one k-point, among the states within 0.1 eV of the edge.", "The moments are held in their order, which a real crystal may have lost at 300 K. Another order, even of nearly the same energy, can halve or double a heavy mass.", "Values are capped at 50 mₑ. A heavier mass is only rough, and the interpolation's noise can make it far too light.", "In reality an actinide's 5f bands are much changed by spin–orbit coupling and by correlation, which are left out, so the figures for any edge that is made of them are only a rough guide.", "The remaining notes are on the crystal's structure and ground state.", "A partly filled 5f shell has several states in r²SCAN, and a calculation can end in one that is up to 0.1 eV per atom above the lowest, with another gap and another ranking of the magnetic orders.", "r²SCAN puts the filled 5f levels of plutonium too high and the empty ones too low, so the real gap may be much wider than r²SCAN's.", "r²SCAN+rVV10 can choose the wrong magnetic order, or give one to a crystal that really has none."], "caution": "Some of these results are doubtful; see the notes after them.", "structure": {"cell": {"a": 7.191, "b": 4.154, "c": 7.72, "beta": 108.13}, "sites": [["Tl", "1a", 0, 0, 0], ["Tl", "1e", 0.5, 0.5, 0], ["Sr", "1f", 0, 0.5, 0.5], ["Pu", "1g", 0.5, 0, 0.5], ["S", "2m", 0.2661, 0, 0.7076], ["S", "2n", 0.2868, 0.5, 0.2973]], "relaxed_in": "r²SCAN+rVV10", "starting_structure": "a calculated one from the Alexandria database"}, "values": {"electron_mass_mₑ": 5.5, "electron_masses_by_direction_mₑ": {"at 2° from a": 2.6, "along b": 6.7, "at 2° from the normal to the ab plane": "over 50"}, "electron_density_of_states_mass_mₑ": 7.0, "effective_density_of_conduction_states_at_300_K_per_cm3": 4.6e+20, "distance_to_the_next_conduction_band_of_its_spin_eV": 0.04, "hole_mass_mₑ": 0.7, "hole_masses_by_direction_mₑ": {"normal to the ab plane": 0.42, "along b": 0.77, "along a": 1.5}, "hole_density_of_states_mass_mₑ": 0.77, "effective_density_of_valence_states_at_300_K_per_cm3": 1.7e+19, "distance_to_the_next_valence_band_of_its_spin_eV": 0.56}, "ground_state": {"method": "r²SCAN+rVV10", "program": "dft", "energy_above_hull_meV_per_atom": 37, "magnetic_order": "antiferromagnetic"}, "notes_on_the_results": {"notes": ["Electrons: 2.59 mₑ at 2° from a, 6.73 along b and 78 at 2° from the normal to the ab plane, with a harmonic mean of 5.48. Their density-of-states mass, with all bands and valleys, is 6.96 mₑ. At the edge's own wavevector, the next band of its spin lies 0.15 eV higher. Among the states within 0.1 eV of the edge, that vertical distance falls to about 0.04 eV.", "The gap of these bands, 0.26 eV, is well under HSE06's, 0.78, so their edges may be other states than the real ones, or have other shapes.", "The magnetic cell is twice as large as the crystal's primitive cell. That folds the bands, so the next band can be the same one, brought from another wavevector.", "The remaining notes are on the crystal's structure and ground state.", "The ground state's moments on plutonium are the spins alone, without the orbital moments that spin–orbit coupling brings. The real moments on plutonium, and their order, may be quite different, or they may vanish."]}, "run_times": {"this_property": ["r²SCAN+rVV10 single point with band energies, 7 runs (16 atoms, 192 k-points, spin-polarised): from 59 s (bands at 1 k-point) to 3.8 min (bands at 320 k-points) on 16 vCPUs (Intel Xeon), summing to 14 min.", "BoltzTraP2, band interpolation and Boltzmann transport (16 atoms, 8 bands, 550 irreducible k-points): 17 s on 4 vCPUs (Intel Xeon).", "Together these used 3.8 vCPU-hours."]}}